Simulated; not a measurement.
{"formula": "TiMn2AlC2", "space_group": "P6_3/mmc", "property": "Bader charges", "method": {"name": "r²SCAN, with Bader's analysis of the density", "program": "our DFT code", "known_error": "In our tests on over 100 crystals, our DFT code's and VASP's mean charges of an element differed by 0.01 e in the median, and by about 0.3 e at most, in perchlorates, where our DFT code's match a calculation with all the electrons."}, "notes": ["A Bader charge is not an oxidation state: in a salt it's usually smaller, and in an alloy it also counts how the atoms share the space.", "Our own script averages the atoms' charges, and gives any maximum of the density on a bond between two like atoms of a non-metal or metalloid to those atoms.", "Electrons between the atoms, as in an electride, count as an atom's unless the density has a maximum there.", "The remaining notes are on the crystal's structure and ground state.", "r²SCAN can give a metal moments that are too large, or that the real one lacks, and can choose the wrong order."], "values": {"mean_charges_e": {"Ti": 1.69, "Mn": 0.56, "Al": 0.31, "C": -1.55}, "mean_basin_volumes_Å3": {"Ti": 7.8, "Mn": 11.2, "Al": 14.5, "C": 10.4}}, "structure": {"cell": {"a": 2.93, "c": 17.662}, "sites": [["Ti", "2a", 0, 0, 0], ["Mn", "4f", "1/3", "2/3", 0.1305], ["Al", "2b", 0, 0, 0.25], ["C", "4f", "1/3", "2/3", 0.5762]], "relaxed_in": "r²SCAN", "starting_structure": "a calculated one, made by putting other elements into a structure from the Materials Project or the Crystallography Open Database and relaxing it with the learned potential PET-OMat"}, "ground_state": {"method": "r²SCAN", "program": "our DFT code", "energy_above_hull_meV_per_atom": 7, "magnetic_order": "antiferromagnetic"}, "run_times": {"this_property": ["Our DFT code, r²SCAN single point with Bader charges (12 atoms, 867 k-points, spin-polarised): 19 s on 16 vCPUs (AMD EPYC)."]}}